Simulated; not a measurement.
{"formula": "Rb5P2Br2", "space_group": "Cmce", "property": "relaxed structure and formation energy", "method": {"name": "r²SCAN+rVV10", "program": "dft", "known_error": "On compounds with a large volume per atom in our tests, it missed measured formation enthalpies by 0.06 eV per atom and volumes by 1.7% on average. Its competing phases and elements may have used any of our builds. Put on one zero, their energies agreed within 0.13 meV per atom in nine of ten, but about one magnetic run in fifty ended in another state."}, "notes": ["A learned potential took the relaxation's first steps, and DFT finished it. No distortion of lower symmetry was looked for, except any that an order of spins or orbitals brings, so the crystal may be unstable against one.", "A label such as Rb1 counts that element's sites, in the structure's order.", "The formation energy is relative to bcc Rb, black P (measured enthalpies usually start from red P or else from white P, which lies higher) and solid Br₂.", "Our list of phases has no other structure of this formula, so none was compared.", "Its gap is called direct or indirect in the zone of the magnetic cell, which is twice as large as the crystal's primitive cell and folds its bands.", "r²SCAN+rVV10 can choose the wrong magnetic order, or give one to a crystal that really has none."], "caution": "Some of these results are doubtful; see the notes after them.", "structure": {"cell": {"a": 17.696, "b": 8.517, "c": 8.533}, "sites": [["Rb", "4a", 0, 0, 0], ["Rb", "16g", 0.1371, 0.176, 0.325], ["P", "8f", 0, 0.0905, 0.5905], ["Br", "8d", 0.2073, 0, 0]], "relaxed_in": "r²SCAN+rVV10", "before_relaxation": {"source": "a calculated one from the Alexandria database", "space_group": "Cmce", "cell": {"a": 17.996, "b": 8.761, "c": 8.778}, "sites": [["Rb", "4a", 0, 0, 0], ["Rb", "16g", 0.1345, 0.1756, 0.3256], ["P", "8f", 0, 0.0886, 0.5886], ["Br", "8d", 0.2051, 0, 0]]}}, "values": {"formation_energy_eV_per_atom": -1.129, "energy_above_hull_meV_per_atom": 15, "cohesive_energy_eV_per_atom": 2.71, "band_gap_eV": 0.21, "gap_is_direct": false, "least_direct_gap_eV": 0.22, "density_g_per_cm3": 3.35, "volume_Å3_per_atom": 35.72, "magnetic_order": "antiferromagnetic", "kind_of_order_is_decided_in_this_method": true, "net_moment_μB_per_formula_unit": 0.0, "dimensions_of_bonding": 3, "is_polar": false, "nearest_neighbours_Å": {"P–P": 2.18, "Rb–Br": 3.37, "Rb–P": 3.4}, "neighbours": {"Rb1": "4 P (2 at 3.57 and 2 at 3.58 Å) and 2 Br at 3.67 Å [RbP₄Br₂ octahedron]", "Rb2": "3 Br (1 at 3.37, 1 at 3.39 and 1 at 3.47 Å) and 3 P (2 at 3.40 and 1 at 3.72 Å)", "P": "1 P at 2.18 Å and 8 Rb at 3.40 to 3.72 Å", "Br": "7 Rb at 3.37 to 3.67 Å"}, "shortest_distances_of_other_pairs_Å": {"Rb–Rb": 3.97}, "lowest_mixture_of_other_formulas": [{"formula": "RbBr", "space_group": "Pm-3m", "share_of_atoms": 0.444, "formation_energy_eV_per_atom": -1.985, "structure_is_from": "the Materials Project"}, {"formula": "Rb5P4", "space_group": "C2/m", "share_of_atoms": 0.429, "formation_energy_eV_per_atom": -0.521, "structure_is_by_analogy": true}, {"formula": "Rb3P", "space_group": "P6_3/mmc", "share_of_atoms": 0.127, "formation_energy_eV_per_atom": -0.301, "structure_is_by_analogy": true}], "energy_above_that_mixture_meV_per_atom": 15}, "notes_on_the_results": {"notes": ["The hull is built from a list of measured and predicted phases of these elements, in the same method. Most of those were relaxed by a learned potential and then loosely by DFT, which in a few left the potential's cell as it was. Unlike the crystal, the competing phases and elements weren't searched for opposed orders of spins that no one atom holds, which could lower some of them.", "The RbBr in the mixture lies 3 meV per atom below its usual form, which is in space group Fm-3m (COD 9009737).", "Each spin is spread over several atoms or lies between them. The spin density's absolute value adds up to 1.08 μB per formula unit, and the moments within atomic spheres, without their signs, to 0.31. The state that counts as parallel spins has a net moment of 1.00 μB per formula unit.", "In r²SCAN+rVV10, a gap as narrow as this crystal's is often half the real one, or less."]}, "run_times": {"relaxation_and_ground_state": ["The learned potential PET-MAD, first guess at the structure, which DFT may not use (18 atoms): 22 s on 4 vCPUs (AMD EPYC).", "r²SCAN+rVV10 single point, 15 runs: from 8 s (18 atoms, 90 k-points, light settings) to 73 s (36 atoms, 72 k-points, spin-polarised, light settings) on 16 vCPUs, summing to 8.3 min.", "r²SCAN+rVV10 relaxation, 3 runs (spin-polarised): from 33 s (18 atoms, 72 k-points, 7 steps) to 2.5 min (36 atoms, 72 k-points, 3 steps) on 16 vCPUs (Intel Xeon), summing to 3.7 min.", "r²SCAN+rVV10 single point, 25 runs (spin-polarised): from 18 s (18 atoms, 48 k-points, light settings) to 13 min (36 atoms, 192 k-points) on 16 vCPUs (Intel Xeon), summing to 61 min.", "r²SCAN+rVV10 relaxation (36 atoms, 72 k-points, spin-polarised, 5 steps): 2.2 min on 16 vCPUs (Intel Xeon).", "r²SCAN+rVV10 single point with band energies, 2 runs (36 atoms, 72 k-points, spin-polarised): 5.4 min (bands at 77 k-points) and 5.6 min (bands at 44 k-points) on 16 vCPUs (Intel Xeon).", "Together these used 23 vCPU-hours."]}}